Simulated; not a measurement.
{"formula": "TlBa2SbO6", "space_group": "Fm-3m", "property": "Seebeck coefficient against doping and temperature", "of": {"carriers": "electrons"}, "method": {"name": "Boltzmann equation at a constant relaxation time, on HSE06's bands with spin–orbit coupling, as our own script fitted them to its levels and r²SCAN's", "program": "The DFT code and BoltzTraP2 26.3.1", "known_error": "In our tests on 16 doped crystals with gaps under 1 eV in r²SCAN, it missed 66 measured coefficients by 20 μV/K in the median, and nine in ten by under 70."}, "notes": ["BoltzTraP2 interpolated the bands from 101 k-points that symmetry leaves distinct, and misses further points near the edges by about 2 meV.", "Each mass is that of one parabolic band with as many electrons and the same conductivity or Seebeck coefficient. Those are of the electrons alone, and count the undoped crystal's own among them.", "While one sign of carrier conducts, the coefficient depends on how the relaxation time changes with energy, and not on its length. The second set of values has scattering in proportion to the density of states, which in doped crystals missed measurements by more, nearly always falling short, and sometimes had the wrong sign.", "The highest power factor is sought among the dopings of 10¹⁷ to 10²¹ per cm³ that give the coefficient the carriers' own sign, and leave the Fermi level within 0.5 eV of the gap.", "Doping only moves the Fermi level in the static crystal's bands, which is crude at 10²¹ per cm³. Phonon drag and polarons are left out, and whether the crystal can be so doped or so heated isn't calculated."], "caution": "Some of these results are doubtful; see the notes after them.", "values": {"net_doping_per_cm3": [1e+18, 1e+19, 1e+20, 1e+21], "seebeck_coefficient_microvolt_per_K": {"300 K": [-253, -93, -24, null], "600 K": [-342, -160, -48, null], "900 K": [-393, -207, -70, null]}, "seebeck_coefficient_with_scattering_by_density_of_states_microvolt_per_K": {"300 K": [-206, -61, -11, null], "600 K": [-291, -115, -22, null], "900 K": [-341, -157, -35, null]}, "conductivity_over_relaxation_time_1e18_per_ohm_m_s": {"300 K": [0.18, 1.7, 14, null], "600 K": [0.17, 1.7, 14, null], "900 K": [0.17, 1.6, 14, null]}, "undoped_seebeck_coefficient_microvolt_per_K": {"900 K": -443}, "undoped_seebeck_coefficient_with_scattering_by_density_of_states_microvolt_per_K": {"900 K": -530}, "undoped_conductivity_over_relaxation_time_1e18_per_ohm_m_s": {"900 K": 0.02}, "undoped_carriers_of_each_sign_per_cm3": {"900 K": 1.1e+17}, "fermi_level_above_the_conduction_band_bottom_eV": {"300 K": [0.0, 0.1, 0.45, null], "600 K": [-0.07, 0.08, 0.44, null], "900 K": [-0.16, 0.05, 0.43, null]}, "conductivity_mass_in_electron_masses": {"300 K": [0.16, 0.16, 0.2, null], "600 K": [0.16, 0.17, 0.2, null], "900 K": [0.17, 0.17, 0.2, null]}, "seebeck_mass_in_electron_masses": {"300 K": [0.15, 0.15, 0.17, null], "600 K": [0.15, 0.16, 0.17, null], "900 K": [0.16, 0.16, 0.17, null]}, "highest_power_factor_over_relaxation_time_1e10_W_per_m_K2_s": {"300 K": 1.6, "600 K": 4.4, "900 K": 7.9}, "doping_at_that_power_factor_per_cm3": {"300 K": 5e+18, "600 K": 2e+19, "900 K": 3e+19}, "seebeck_coefficient_at_that_power_factor_microvolt_per_K": {"300 K": -131, "600 K": -132, "900 K": -132}, "gap_of_these_bands_eV": 1.1}, "structure": {"cell": {"a": 8.42}, "sites": [["Tl", "4a", 0, 0, 0], ["Ba", "8c", 0.25, 0.25, 0.25], ["Sb", "4b", 0.5, 0.5, 0.5], ["O", "24e", 0.2642, 0, 0]], "relaxed_in": "r²SCAN", "starting_structure": "a calculated one from the Open Quantum Materials Database"}, "ground_state": {"method": "r²SCAN", "program": "dft", "energy_above_hull_meV_per_atom": 5, "magnetic_order": "none"}, "notes_on_the_results": {"notes": ["The bands are r²SCAN's, corrected by a fit to HSE06's own levels at 70 k-points. Near the edges the fit misses a point that is left out of it by about 16 meV, on average.", "The bands have a gap of 1.10 eV, against a gap of 0.23 eV in r²SCAN with spin–orbit coupling.", "Within 0.3 eV of their bottom, the conduction bands have minima at Γ (one valley). Near the valence band's top the fit misses one of HSE06's own levels by 70 meV.", "The undoped values hang on the gap, and the coefficient above all on the assumption that electrons and holes have the same relaxation time. At 300 and 600 K the gap is too wide for the sums to give them.", "A null Seebeck coefficient at one doping is where the Fermi level would lie over 0.5 eV beyond the gap, which wasn't calculated.", "The remaining notes are on the crystal's structure and ground state.", "The crystal lies 5 meV per atom above another structure of this formula, one built by analogy with a form of Ba₂LaSbO₆, in space group R-3.", "In r²SCAN, a gap as narrow as this crystal's is often half the real one, or less."]}, "run_times": {"this_property": ["r²SCAN+SOC single point with band energies, 3 runs (10 atoms, 5×5×5 k-mesh): from 8 s (bands at 20 k-points) to 14 s (bands at 66 k-points) on 16 vCPUs (AMD EPYC), summing to 31 s.", "r²SCAN+SOC single point with band energies, 4 runs (10 atoms, 5×5×5 k-mesh): from 12 s (bands at 7 k-points) to 20 s (bands at 9 k-points) on 4 vCPUs (AMD EPYC), summing to 60 s.", "Gaussian-process model of a hybrid's correction to the bands, 4 runs: 2 s each on 4 vCPUs (AMD EPYC), summing to 8 s.", "HSE06+SOC single point with band energies, 3 runs (10 atoms, 3×3×3 k-mesh, light settings): from 51 s (bands at 20 k-points) to 89 s (bands at 26 k-points) on 16 vCPUs (AMD EPYC), summing to 3.3 min.", "BoltzTraP2, band interpolation and Boltzmann transport (10 atoms, 12 bands, 101 irreducible k-points): 9 s on 4 vCPUs (AMD EPYC).", "BoltzTraP2, band interpolation and search for valleys (10 atoms, 12 bands, 101 irreducible k-points): 8 s on 4 vCPUs (AMD EPYC).", "Together these used 66 vCPU-minutes."]}}